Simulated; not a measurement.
{"formula": "La3AgAl3Si2", "space_group": "P-62m", "property": "optical response and colour of a metal", "method": {"name": "r²SCAN", "program": "dft", "known_error": "In our tests on 21 metals, its reflectance near 633 nm missed the measured one by 4 percentage points in the median, but by 19 to 28 in copper, TiN and AuAl₂, and in an earlier test by 38 in VN."}, "notes": ["The spectrum is that of independent particles, without local fields or spin–orbit coupling. The free electrons' damping isn't calculated, but taken as 0.1 eV. The transitions between bands are smeared by 0.1 eV, and their lifetimes, which would smooth peaks and dips, are left out.", "A reflectance is a flat surface's at normal incidence, and the colour is that of its mirror reflection in daylight. They and ε are means over polarisations. The film is free-standing and has that mean ε, and the sunlight is AM1.5G. The sphere is far smaller than the wavelength, and a value for a range is a mean over photon energy.", "r²SCAN misplaces the f levels of La, so the transitions from or to them are unreliable.", "The lowest plasmon is taken as the first energy at which ε₁ rises through zero with an ε₂ under 2, or under 5 if that zero is sharp. The strongest peak of energy loss can lie far higher. Over 8 eV ε₁ often grazes zero, so the plasmon can be many eV wide, and another zero could have counted. Its energy hasn't been tested against measurement."], "values": {"unscreened_plasma_energy_of_free_electrons_eV": 2.66, "least_unscreened_plasma_energy_over_polarisations_eV": 2.01, "polarisation_of_plasmon_and_onset": "across c", "lowest_plasmon_eV": 13.39, "interband_onset_eV": null, "reflectance_percent": {"450 nm": 55, "550 nm": 60, "633 nm": 57, "650 nm": 57}, "permittivity_at_633_nm": {"ε1": 2.8, "ε2": 28}, "interband_ε2": {"0.5 eV": 37, "0.75 eV": 31, "1 eV": 39, "1.25 eV": 34, "1.5 eV": 30, "2 eV": 28, "3 eV": 17, "5 eV": 7.2}, "colour_CIELAB": {"L*": 81, "a*": -2, "b*": 3, "C*": 3}, "sunlight_absorbed_by_an_opaque_piece_percent": 42, "daylight_through_a_10_nm_film_percent": 17, "width_of_hyperbolic_range_eV": 0.0, "absorption_of_a_small_sphere_in_water_um2_per_um3": {"400 to 700 nm": 13, "700 to 1350 nm": 3.8}, "mean_interband_ε2_from_800_to_2500_nm": 34}, "structure": {"cell": {"a": 7.274, "c": 4.49}, "sites": [["La", "3f", 0.4169, 0, 0], ["Ag", "1a", 0, 0, 0], ["Al", "3g", 0.7666, 0, 0.5], ["Si", "2d", "1/3", "2/3", 0.5]], "relaxed_in": "r²SCAN", "starting_structure": "a guess, made by putting other elements into a known structure and scaling its cell"}, "ground_state": {"method": "r²SCAN", "program": "dft", "energy_above_hull_meV_per_atom": 82, "magnetic_order": "none"}, "notes_on_the_results": {"notes": ["The free electrons' plasma energy is 2.66 eV (2.9 across c and 2.0 along c). The plasmon is given for light polarised across c, where the crystal conducts best. That polarisation's ε₁ first rises through zero at 0.35 eV, but with an ε₂ of 71 that is too damped to count as a plasmon. The lowest zero that is sharp, or has little loss, is the plasmon at 13.39 eV.", "Up to 8 eV, the mean ε₂ of the transitions between bands has local peaks of 41 at 0.4 eV and 39 at 1.0 eV. For light polarised across c, the ε₂ of the transitions between bands is already over 1 at 0.3 eV, the lowest energy that is looked at, so no onset is given. A clear window, in which it stays under 1 just above the plasmon, is looked for only where the plasmon lies under 5 eV.", "At 633 nm, depending on the polarisation, it reflects 59% across c and 52% along c, a contrast of 7 points.", "The absorption of a small sphere of it in water has no strong, clear peak between 0.5 and 5 eV, but rises to 75 μm² per μm³ by 5 eV. The sphere's plasmon needs ε₁ near −3.5 and a small ε₂.", "From 2.08 eV to 3.04 eV, ε₁ is negative for one polarisation and positive for another, and that is the widest of several such stretches. But to count as hyperbolic it has to be larger in size than ε₂ in both, and no such range is 0.05 eV wide. Within that stretch it comes nearest at 2.88 eV, where ε is −6.1 + 17i across c and 4.1 + 15i along c."]}, "run_times": {"this_property": ["r²SCAN single point with independent-particle optics (9 atoms, 360 k-points, 130 bands, k·p interpolation between the k-points): 90 s on 4 vCPUs (AMD EPYC)."]}}